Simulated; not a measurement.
{"material": "amorphous Ti₁O₁.₄₅N₀.₃₆ on monolayer WS₂", "family": "amorphous insulators on monolayer channels", "design": {"channel": "WS2", "host": "Ti", "guest": null, "share": 0.3, "nitrogen": 0.2}, "what": "one periodic stack of amorphous Ti₁O₁.₄₅N₀.₃₆ and monolayer WS₂, with two interfaces", "formula": "Ti42W12H8N16O64S24", "method": "A stack is periodic, with one perfect trigonal prismatic sheet of 12 formula units between the two faces of a film of the insulator. The film was melted and quenched alone by the learned potential PET-MAD, with every mass set to 25 u, and four hydrogens on each face, which extra anions balance (two H₂O in an oxide). Restraints kept it within 21 Å, the anions apart, and each hydrogen on an anion near its face. That potential, with D3's dispersion, laid the sheet on the film and set the stack's height. Then r²SCAN+rVV10 relaxed its atoms for up to about eight steps at Γ, and r²SCAN at one other k-point lined up the sheet and the film's middle by the potentials at their atoms. The insulator's edges are medians over 6 cells of the glass alone, which PET-MAD quenched and r²SCAN relaxed. They are from PBE0 with 1/ε∞ of exact exchange, in one snapshot of PET-MAD's zero-point and 300 K vibrations. The sheet is cut from the 2H crystal, as r²SCAN+rVV10 relaxes that. Its edges are the free sheet's in HSE06, each moved as spin–orbit coupling moves r²SCAN's. The code is our DFT code, but for the crystal, the spin–orbit shifts and the glass's ε∞, which are VASP's.", "check_against_measurements": {"summary": "This method failed its check, against 20 barriers for holes by photoemission on MoS₂ and WS₂ of one or more layers. A change of insulator was 1.31 eV off (root mean square), where 0.5 was allowed and predicting no change gives 1.28. The values were 1.0 eV off, and the worst, one each of TiO₂ and ZnO, 2.5 eV. Three changes of channel on silica were 0.95 eV off, against 0.57. Six conduction edges by internal photoemission were from 0.4 eV too low to 1.4 eV too high. These figures are from before hydrogen was tethered to the anions in the melt. The channel's gap, which the barrier for electrons subtracts, is unchecked, as are the density, the permittivity and the bonds.", "properties": {}}, "caveats": ["The barriers rest on the dipoles of the film's faces, which the potential and the assumed amount of hydrogen set, and the standard errors leave that out. The potential feels no long-range field, and nothing keeps a film unpolarised. So a stack's barriers are for the film's middle, between faces whose own can differ by 2 eV. An insulator that is grown on a sheet may meet it quite differently, and its screening of the sheet's gap isn't included.", "A stack has a gap if r²SCAN gives it over 0.3 eV at its one k-point. The others are averaged in, and the mean is unsound if they are the majority.", "By our own rule, a cell is partly crystallised if its cations' strongest Bragg peak is over half a perfect crystal's. Glassy ones have 0.15 to 0.4 of it, and some lie between.", "The hybrid's gaps of these glasses can miss those of real films by about 2 eV either way. Silica's is 9.9 eV against a measured 8.9 (Afanas'ev and Stesmans, 2000).", "The quick quench leaves defects in some films, such as molecules of water, or silicon with under four anions."], "this_stack": {"electron_barrier_ev": -0.158, "hole_barrier_ev": 1.505, "r2scan_gap_at_one_k_point_ev": 1.552}, "mean_of_all_stacks": {"electron_barrier_ev": -0.058, "hole_barrier_ev": 1.405, "percent_with_a_gap": 100.0}, "partly_crystallised": false, "strongest_bragg_peak_of_the_cations": 0.285, "closest_pair_across_without_hydrogen": {"atoms": "S–O", "angstrom": 2.98}, "hydrogens_on_no_anion": 0, "oxygens_with_two_or_more_hydrogens": 0, "quench_ps": 14.7, "structure_from_learned_potential": {"lattice_angstrom": [[10.97, 0.0, 0.0], [-5.485, 9.5, 0.0], [0.0, 0.0, 25.787]], "sites_fractional": [["W", 0.1574, 0.6587, 0.0507], ["S", 0.8251, 0.3268, 0.9896], ["S", 0.8256, 0.3275, 0.1108], ["W", 0.3252, 0.9941, 0.0508], ["S", 0.9927, 0.6605, 0.9898], ["S", 0.9921, 0.6613, 0.1109], ["W", 0.1582, 0.1603, 0.05], ["S", 0.8258, 0.8274, 0.9896], ["S", 0.8259, 0.8276, 0.1106], ["W", 0.3258, 0.4945, 0.0505], ["S", 0.9921, 0.1606, 0.9893], ["S", 0.9925, 0.1609, 0.1107], ["W", 0.4933, 0.8268, 0.0504], ["S", 0.1593, 0.4942, 0.9898], ["S", 0.1586, 0.4934, 0.111], ["W", 0.4929, 0.3272, 0.0508], ["S", 0.1597, 0.9936, 0.9896], ["S", 0.158, 0.9943, 0.1104], ["W", 0.6586, 0.6601, 0.0501], ["S", 0.3265, 0.3279, 0.9907], ["S", 0.3252, 0.3268, 0.1108], ["W", 0.8261, 0.9945, 0.0502], ["S", 0.4922, 0.6609, 0.9896], ["S", 0.4928, 0.6609, 0.1109], ["W", 0.659, 0.1604, 0.0505], ["S", 0.3243, 0.8257, 0.991], ["S", 0.3258, 0.8264, 0.1105], ["W", 0.8254, 0.4939, 0.0503], ["S", 0.4918, 0.1596, 0.9904], ["S", 0.492, 0.16, 0.1113], ["W", 0.9923, 0.8273, 0.0501], ["S", 0.6586, 0.4933, 0.9897], ["S", 0.6594, 0.4945, 0.111], ["W", 0.9923, 0.327, 0.0501], ["S", 0.6592, 0.994, 0.9902], ["S", 0.6591, 0.9942, 0.1109], ["O", 0.4375, 0.7147, 0.4742], ["O", 0.0741, 0.2772, 0.8567], ["N", 0.274, 0.5194, 0.6669], ["Ti", 0.6442, 0.0385, 0.4205], ["Ti", 0.3543, 0.8663, 0.389], ["Ti", 0.9851, 0.0942, 0.6292], ["N", 0.9626, 0.4395, 0.3387], ["O", 0.8381, 0.2172, 0.4091], ["Ti", 0.4043, 0.7001, 0.8029], ["Ti", 0.9026, 0.2609, 0.4766], ["Ti", 0.5876, 0.0502, 0.8413], ["O", 0.5481, 0.355, 0.7821], ["O", 0.9751, 0.0562, 0.7882], ["Ti", 0.5115, 0.2921, 0.3414], ["Ti", 0.9189, 0.9722, 0.4747], ["Ti", 0.2997, 0.9145, 0.7696], ["O", 0.6933, 0.396, 0.3258], ["N", 0.3047, 0.4224, 0.4721], ["O", 0.7778, 0.1463, 0.744], ["O", 0.9141, 0.3529, 0.6625], ["O", 0.8002, 0.0213, 0.6021], ["O", 0.264, 0.2521, 0.7879], ["O", 0.718, 0.1211, 0.4963], ["O", 0.1224, 0.8656, 0.6098], ["O", 0.0218, 0.0161, 0.4173], ["N", 0.4453, 0.7479, 0.7249], ["Ti", 0.6116, 0.7275, 0.4666], ["O", 0.5327, 0.1863, 0.8611], ["N", 0.1006, 0.5959, 0.7007], ["Ti", 0.142, 0.07, 0.7689], ["N", 0.7866, 0.1502, 0.8525], ["Ti", 0.6149, 0.8909, 0.6026], ["N", 0.5416, 0.8985, 0.3716], ["O", 0.5764, 0.4233, 0.6062], ["Ti", 0.2838, 0.5532, 0.5897], ["O", 0.8509, 0.3561, 0.5327], ["Ti", 0.4514, 0.5749, 0.7048], ["O", 0.5637, 0.624, 0.4075], ["Ti", 0.9338, 0.5433, 0.6705], ["N", 0.4449, 0.3152, 0.4161], ["O", 0.301, 0.9043, 0.6905], ["Ti", 0.7332, 0.2244, 0.6869], ["O", 0.4244, 0.1517, 0.2938], ["O", 0.5216, 0.9804, 0.5659], ["N", 0.5946, 0.9944, 0.6693], ["O", 0.2325, 0.7196, 0.4259], ["O", 0.7587, 0.4101, 0.7078], ["O", 0.4372, 0.4094, 0.3258], ["N", 0.29, 0.1969, 0.5121], ["Ti", 0.2957, 0.7165, 0.6802], ["Ti", 0.4538, 0.1418, 0.4412], ["Ti", 0.2144, 0.0402, 0.5543], ["O", 0.1785, 0.0787, 0.699], ["O", 0.3709, 0.35, 0.8721], ["Ti", 0.2491, 0.5648, 0.4489], ["Ti", 0.2749, 0.9806, 0.2811], ["Ti", 0.3885, 0.3139, 0.6163], ["Ti", 0.6309, 0.9344, 0.7358], ["O", 0.9984, 0.7557, 0.3908], ["N", 0.5876, 0.1826, 0.3917], ["O", 0.9803, 0.5871, 0.6], ["Ti", 0.77, 0.7498, 0.6744], ["Ti", 0.0994, 0.8919, 0.6819], ["O", 0.0289, 0.2145, 0.6791], ["O", 0.9153, 0.7028, 0.6879], ["O", 0.3665, 0.127, 0.6055], ["Ti", 0.9672, 0.7526, 0.5676], ["Ti", 0.7905, 0.3558, 0.3751], ["N", 0.3822, 0.4607, 0.5751], ["O", 0.405, 0.3677, 0.6847], ["O", 0.087, 0.3699, 0.7685], ["O", 0.2336, 0.6483, 0.5319], ["O", 0.1132, 0.4054, 0.5711], ["O", 0.6602, 0.2139, 0.615], ["O", 0.6096, 0.7734, 0.5479], ["O", 0.5508, 0.2509, 0.5048], ["O", 0.0562, 0.4508, 0.4696], ["O", 0.2892, 0.8538, 0.3212], ["O", 0.3104, 0.5675, 0.8547], ["Ti", 0.8919, 0.6537, 0.4457], ["O", 0.2685, 0.5154, 0.3837], ["Ti", 0.9391, 0.1971, 0.8049], ["O", 0.4764, 0.9318, 0.8923], ["O", 0.1214, 0.9822, 0.3104], ["O", 0.2703, 0.7573, 0.799], ["O", 0.6388, 0.5801, 0.7112], ["Ti", 0.1792, 0.2937, 0.5249], ["Ti", 0.5772, 0.3847, 0.7155], ["O", 0.8166, 0.761, 0.4683], ["Ti", 0.0905, 0.4051, 0.6985], ["Ti", 0.6639, 0.2091, 0.5433], ["N", 0.9957, 0.1669, 0.498], ["N", 0.9894, 0.6653, 0.5072], ["Ti", 0.1049, 0.9403, 0.3783], ["Ti", 0.24, 0.3938, 0.8258], ["O", 0.25, 0.9318, 0.2135], ["Ti", 0.0279, 0.5318, 0.5356], ["N", 0.5907, 0.8628, 0.8133], ["O", 0.7926, 0.6946, 0.5967], ["O", 0.5979, 0.554, 0.5059], ["O", 0.9461, 0.9248, 0.6567], ["Ti", 0.4422, 0.3688, 0.4852], ["Ti", 0.5948, 0.5934, 0.5752], ["Ti", 0.4221, 0.2382, 0.8298], ["O", 0.1058, 0.8739, 0.7552], ["O", 0.0127, 0.9324, 0.5338], ["O", 0.59, 0.7086, 0.6409], ["Ti", 0.3831, 0.8522, 0.5151], ["O", 0.4967, 0.0141, 0.775], ["O", 0.7978, 0.471, 0.4282], ["O", 0.2849, 0.0047, 0.4032], ["O", 0.5275, 0.1909, 0.6947], ["O", 0.1572, 0.1774, 0.5938], ["N", 0.4683, 0.9704, 0.4563], ["O", 0.7333, 0.9246, 0.4518], ["O", 0.7431, 0.8628, 0.7203], ["Ti", 0.4041, 0.4615, 0.3874], ["O", 0.3715, 0.753, 0.6143], ["Ti", 0.4702, 0.0538, 0.6448], ["O", 0.3927, 0.5268, 0.7716], ["O", 0.2845, 0.0481, 0.8123], ["O", 0.2686, 0.9235, 0.5225], ["H", 0.564, 0.8618, 0.339], ["H", 0.2803, 0.8804, 0.1918], ["H", 0.0488, 0.4319, 0.3469], ["H", 0.9845, 0.5105, 0.3101], ["H", 0.8186, 0.1744, 0.8903], ["H", 0.4246, 0.9666, 0.9114], ["H", 0.6674, 0.8488, 0.8299], ["H", 0.3862, 0.374, 0.9087]]}, "structure_after_r2scan": {"lattice_angstrom": [[10.97, 0.0, 0.0], [-5.485, 9.5, 0.0], [0.0, 0.0, 25.787]], "sites_fractional": [["W", 0.1096, 0.5943, 0.0484], ["S", 0.7766, 0.2611, 0.9875], ["S", 0.7766, 0.2616, 0.1091], ["W", 0.2762, 0.928, 0.0488], ["S", 0.9434, 0.5947, 0.9874], ["S", 0.943, 0.5943, 0.1092], ["W", 0.1096, 0.0945, 0.0487], ["S", 0.7766, 0.7618, 0.9877], ["S", 0.7769, 0.7608, 0.1095], ["W", 0.2763, 0.428, 0.0485], ["S", 0.9431, 0.0943, 0.9877], ["S", 0.9436, 0.0954, 0.1096], ["W", 0.4439, 0.7617, 0.0485], ["S", 0.11, 0.4281, 0.9874], ["S", 0.1098, 0.428, 0.1093], ["W", 0.4429, 0.2617, 0.0487], ["S", 0.11, 0.9282, 0.9876], ["S", 0.109, 0.9275, 0.1093], ["W", 0.61, 0.5948, 0.0486], ["S", 0.2754, 0.2605, 0.988], ["S", 0.2764, 0.2615, 0.1096], ["W", 0.7771, 0.9281, 0.049], ["S", 0.4434, 0.5947, 0.9876], ["S", 0.4433, 0.5947, 0.1093], ["W", 0.6101, 0.0943, 0.0484], ["S", 0.2766, 0.7613, 0.9878], ["S", 0.2765, 0.761, 0.1093], ["W", 0.7766, 0.4281, 0.0482], ["S", 0.4425, 0.095, 0.9883], ["S", 0.4438, 0.0951, 0.1093], ["W", 0.9432, 0.7611, 0.0483], ["S", 0.6093, 0.4281, 0.9875], ["S", 0.6102, 0.4281, 0.1093], ["W", 0.9435, 0.2615, 0.0484], ["S", 0.6118, 0.9278, 0.9881], ["S", 0.6099, 0.9281, 0.1096], ["O", 0.4568, 0.7344, 0.476], ["O", 0.0853, 0.2931, 0.8585], ["N", 0.2865, 0.5359, 0.6699], ["Ti", 0.6632, 0.0561, 0.4179], ["Ti", 0.3704, 0.8826, 0.3889], ["Ti", 0.9948, 0.1137, 0.6295], ["N", 0.98, 0.4518, 0.3393], ["O", 0.8533, 0.2345, 0.4087], ["Ti", 0.4174, 0.7192, 0.8037], ["Ti", 0.9159, 0.28, 0.4764], ["Ti", 0.5939, 0.0657, 0.842], ["O", 0.5626, 0.372, 0.784], ["O", 0.9856, 0.0727, 0.7889], ["Ti", 0.5268, 0.3141, 0.3405], ["Ti", 0.9359, 0.9923, 0.4751], ["Ti", 0.3108, 0.9326, 0.7707], ["O", 0.7107, 0.422, 0.327], ["N", 0.3184, 0.4413, 0.472], ["O", 0.7896, 0.1634, 0.7425], ["O", 0.9281, 0.3711, 0.6621], ["O", 0.8107, 0.0426, 0.6026], ["O", 0.2767, 0.2704, 0.7907], ["O", 0.7328, 0.1392, 0.4957], ["O", 0.1371, 0.8877, 0.6103], ["O", 0.0413, 0.0355, 0.4181], ["N", 0.4585, 0.7649, 0.7262], ["Ti", 0.6305, 0.7471, 0.467], ["O", 0.5416, 0.2018, 0.8636], ["N", 0.1113, 0.6114, 0.703], ["Ti", 0.1538, 0.0877, 0.7705], ["N", 0.7945, 0.1672, 0.8513], ["Ti", 0.6248, 0.9084, 0.6015], ["N", 0.5565, 0.9126, 0.3707], ["O", 0.5873, 0.4374, 0.6049], ["Ti", 0.2948, 0.5717, 0.5926], ["O", 0.8623, 0.3746, 0.5326], ["Ti", 0.4659, 0.5946, 0.7068], ["O", 0.5815, 0.641, 0.4078], ["Ti", 0.9468, 0.5601, 0.671], ["N", 0.46, 0.3335, 0.4153], ["O", 0.3103, 0.9208, 0.6923], ["Ti", 0.747, 0.2426, 0.6856], ["O", 0.438, 0.1696, 0.2945], ["O", 0.5313, 0.988, 0.5622], ["N", 0.6025, 0.0084, 0.6693], ["O", 0.2585, 0.7538, 0.4362], ["O", 0.7701, 0.427, 0.7066], ["O", 0.4496, 0.4295, 0.3261], ["N", 0.3048, 0.2223, 0.5156], ["Ti", 0.3082, 0.7348, 0.6828], ["Ti", 0.4743, 0.1626, 0.4384], ["Ti", 0.2259, 0.0582, 0.555], ["O", 0.1902, 0.098, 0.7006], ["O", 0.3891, 0.3767, 0.8734], ["Ti", 0.2664, 0.5851, 0.4508], ["Ti", 0.2895, 0.9961, 0.282], ["Ti", 0.4021, 0.3315, 0.6166], ["Ti", 0.6465, 0.9562, 0.7366], ["O", 0.0205, 0.7717, 0.3927], ["N", 0.6064, 0.2027, 0.3888], ["O", 0.9986, 0.6085, 0.601], ["Ti", 0.7815, 0.7674, 0.6744], ["Ti", 0.11, 0.9109, 0.6829], ["O", 0.0413, 0.2313, 0.6809], ["O", 0.9294, 0.722, 0.6877], ["O", 0.3764, 0.1422, 0.6071], ["Ti", 0.9795, 0.7703, 0.5691], ["Ti", 0.8056, 0.376, 0.3746], ["N", 0.395, 0.4833, 0.5777], ["O", 0.42, 0.3849, 0.6853], ["O", 0.1008, 0.3881, 0.7705], ["O", 0.2472, 0.6677, 0.5338], ["O", 0.1251, 0.4245, 0.5725], ["O", 0.6694, 0.2265, 0.6144], ["O", 0.6325, 0.7922, 0.5482], ["O", 0.5634, 0.2671, 0.5032], ["O", 0.0726, 0.4695, 0.4709], ["O", 0.3, 0.8672, 0.322], ["O", 0.3225, 0.5862, 0.8558], ["Ti", 0.9072, 0.672, 0.4466], ["O", 0.2943, 0.5538, 0.3846], ["Ti", 0.9536, 0.2152, 0.8069], ["O", 0.4733, 0.9404, 0.8902], ["O", 0.1355, 0.9962, 0.311], ["O", 0.2806, 0.7739, 0.7985], ["O", 0.6513, 0.5978, 0.7121], ["Ti", 0.1914, 0.315, 0.5259], ["Ti", 0.5894, 0.4018, 0.7171], ["O", 0.8311, 0.7785, 0.47], ["Ti", 0.1033, 0.4222, 0.7001], ["Ti", 0.6772, 0.2258, 0.5424], ["N", 0.0091, 0.186, 0.4987], ["N", 0.0017, 0.683, 0.5087], ["Ti", 0.1214, 0.9567, 0.379], ["Ti", 0.2526, 0.413, 0.8272], ["O", 0.2686, 0.9476, 0.2143], ["Ti", 0.0413, 0.5492, 0.5367], ["N", 0.6043, 0.8811, 0.8136], ["O", 0.8037, 0.7082, 0.5981], ["O", 0.6082, 0.5698, 0.5062], ["O", 0.9582, 0.9436, 0.6563], ["Ti", 0.4565, 0.385, 0.4848], ["Ti", 0.607, 0.6123, 0.5754], ["Ti", 0.4353, 0.258, 0.8319], ["O", 0.1164, 0.893, 0.7565], ["O", 0.0253, 0.9496, 0.5344], ["O", 0.6031, 0.7264, 0.6412], ["Ti", 0.3888, 0.8678, 0.5097], ["O", 0.5092, 0.0317, 0.7754], ["O", 0.8156, 0.488, 0.4296], ["O", 0.3032, 0.0237, 0.4022], ["O", 0.5396, 0.2088, 0.6958], ["O", 0.1669, 0.196, 0.5942], ["N", 0.4898, 0.9935, 0.4536], ["O", 0.7515, 0.9443, 0.4505], ["O", 0.7547, 0.8812, 0.7198], ["Ti", 0.4196, 0.4837, 0.3878], ["O", 0.3829, 0.7695, 0.6174], ["Ti", 0.4805, 0.0728, 0.6469], ["O", 0.4089, 0.5464, 0.7738], ["O", 0.2975, 0.0681, 0.8133], ["O", 0.2836, 0.9504, 0.5198], ["H", 0.574, 0.8677, 0.3392], ["H", 0.2568, 0.8641, 0.1974], ["H", 0.0598, 0.4327, 0.3462], ["H", 0.0087, 0.5267, 0.3116], ["H", 0.8263, 0.1995, 0.8886], ["H", 0.4228, 0.9763, 0.9098], ["H", 0.6826, 0.8684, 0.8294], ["H", 0.4442, 0.4417, 0.9006]]}, "definitions": "The barrier for holes is the channel's valence edge less the insulator's, and that for electrons is the insulator's conduction edge less the channel's. By our own rule, the glass's valence edge passes over one filled level for every 20 anions, which in oxides usually puts it 0.2 to 0.7 eV under the highest, and with nitrogen can put it further. Its conduction edge passes over up to as many empty levels that are spread over fewer than ten atoms.", "run_times": ["r²SCAN and HSE06 on the channel in our DFT code, 2 runs (3 to 12 atoms): 22 to 28 s each on 16 vCPUs (AMD EPYC, Intel Xeon).", "melt, quench and vibrations of the glass with PET-MAD, 6 runs (107 atoms): 2,569 to 3,257 s each on 4 vCPUs (AMD EPYC).", "r²SCAN relaxation of the glass in our DFT code, 6 runs (107 atoms): 249 to 757 s each on 16 vCPUs (AMD EPYC).", "levels of the glass in our DFT code, once with HSE06 and twice with dielectric-dependent PBE0, 6 runs (107 atoms): 299 to 1,063 s each on 16 vCPUs (AMD EPYC, Intel Xeon).", "melt and quench of the film with PET-MAD, 16 runs (130 atoms): 1,856 to 2,684 s each on 4 vCPUs (AMD EPYC).", "relaxation of the sheet on the film with PET-MAD and D3, 16 runs (166 atoms): 508 to 703 s each on 4 vCPUs (AMD EPYC).", "r²SCAN+rVV10 relaxation of the stack in our DFT code, 16 runs (166 atoms): 76 to 157 s each on 16 vCPUs (AMD EPYC, Intel Xeon)."]}